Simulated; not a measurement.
{"formula": "WCl4", "space_group": "P-1", "property": "dielectric response", "method": {"name": "r²SCAN+U+rVV10 (U = 3 eV on W) finite displacements for the vibrations and the Born charges, by forces and Berry phases, and HSE06 perturbation theory for the electronic permittivity, at 0 K, in its magnetic order", "program": "dft", "known_error": "In our tests of this method on magnetic insulators in which HSE06 gave a value, most of them with a U, the electronic permittivity was typically 5% from the measured one (12 crystals, whose mean errors reached 10%), and the static one typically 7% (15, many measured at room temperature, whose mean errors reached 21%), but no tested crystal was made of layers or chains or had a moment on a 4d or 5d metal."}, "notes": ["Perturbation theory here doesn't take r²SCAN with spin, so the electronic permittivity is HSE06's, on the same structure.", "The indices and the reflectance, at normal incidence, hold well below the gap and above the vibrations, and the polarisability is by Clausius and Mossotti's relation. A single permittivity is a mean over directions, and the single index and the reflectance follow from the mean electronic permittivity. The principal indices are listed lowest first, and the birefringence is their spread.", "Tensors have x along a and y in the plane of a and b, and a Born tensor is that of the atom at its site's listed position, with a row for each direction of the field. An element's sites are numbered in the structure's order.", "The listed frequencies are harmonic, at Γ and transverse, with each degenerate set given once. Stability away from Γ wasn't calculated.", "The values leave out spin–orbit coupling.", "The remaining notes are on the crystal's structure and ground state.", "The magnetic orders were compared without spin–orbit coupling, which is strong on W, and can change which is lowest.", "r²SCAN+U+rVV10 can choose the wrong magnetic order, or give one to a crystal that really has none.", "With a U, an order of the d orbitals can distort a crystal far more than it really does."], "caution": "Some of these results are doubtful; see the notes after them.", "values": {"static_permittivity": 6.23, "electronic_permittivity": 3.9, "ionic_permittivity": 2.33, "refractive_index": 1.98, "principal_refractive_indices": [1.763, 2.0, 2.145], "birefringence": 0.382, "reflectance_below_the_gap": 0.108, "electronic_polarisability_Å3_per_formula_unit": 14.5, "static_permittivity_tensor": [[6.86, 2.87, -0.03], [2.87, 7.26, -1.07], [-0.03, -1.07, 4.57]], "electronic_permittivity_tensor": [[3.89, 0.53, 0.33], [0.53, 4.2, -0.3], [0.33, -0.3, 3.63]], "born_charges_e": [{"site": "W", "mean": 3.73, "tensor": [[3.95, 1.05, 0.62], [1.15, 3.94, -0.9], [0.62, -0.82, 3.31]]}, {"site": "Cl1", "mean": -0.9, "tensor": [[-1.0, -0.72, 0.32], [-0.73, -1.37, -0.03], [0.32, -0.04, -0.34]]}, {"site": "Cl2", "mean": -0.95, "tensor": [[-0.96, 0.22, -0.63], [0.17, -0.58, 0.48], [-0.62, 0.47, -1.32]]}, {"site": "Cl3", "mean": -0.95, "tensor": [[-0.97, 0.2, -0.62], [0.18, -0.56, 0.48], [-0.63, 0.43, -1.31]]}, {"site": "Cl4", "mean": -0.93, "tensor": [[-1.01, -0.75, 0.31], [-0.77, -1.43, -0.03], [0.31, -0.03, -0.34]]}], "infrared_active_frequencies_cm-1": [77, 100, 113, 139, 175, 194, 248, 259, 277, 304, 354, 363], "permittivity_that_each_adds": [0.0, 1.23, 0.0, 0.08, 0.02, 0.0, 0.59, 0.0, 0.0, 0.08, 0.33, 0.0], "other_optical_frequencies_cm-1": [42, 61, 83, 109, 114, 116, 147, 167, 186, 247, 262, 287, 299, 345, 364], "highest_polar_longitudinal_frequency_cm-1": 395}, "structure": {"cell": {"a": 6.724, "b": 6.839, "c": 6.901, "alpha": 104.88, "beta": 106.7, "gamma": 115.57}, "sites": [["W", "2i", 0.2459, 0.2465, 0.0004], ["Cl", "2i", 0.0221, 0.7996, 0.8192], ["Cl", "2i", 0.0363, 0.7713, 0.3012], ["Cl", "2i", 0.4701, 0.7349, 0.6989], ["Cl", "2i", 0.4792, 0.6938, 0.1745]], "relaxed_in": "r²SCAN+U+rVV10 (U = 3 eV on W)", "starting_structure": "a calculated one from the Materials Project"}, "ground_state": {"method": "r²SCAN+U+rVV10", "program": "dft", "energy_above_hull_meV_per_atom": 31, "magnetic_order": "antiferromagnetic"}, "notes_on_the_results": {"notes": ["Of the 2.33 that the ions add to the mean permittivity, 1.23 comes from the vibration at 100 cm⁻¹ (kinetic energy 73% Cl and 27% W), 0.59 from that at 248 cm⁻¹ (82% Cl and 18% W) and 0.33 from that at 354 cm⁻¹ (75% Cl and 25% W). The polar vibrations' mean frequency, weighted by what each adds and taken over inverse squares, is 128 cm⁻¹.", "The lowest optical vibration's kinetic energy is 100% Cl, and the highest one's 100% Cl.", "Where the gap without exact exchange is narrow or closed, as it is here, HSE06's electronic permittivity can be far off.", "The structure's symmetry forbids piezoelectricity.", "For comparison, the crystal was relaxed again and calculated wholly in PBEsol, with a U of 6.2 eV on W, without dispersion forces. Its volume there is 9.4% larger, and its space group is C2/m. Its gap on the k-mesh is then 1.40 eV. That gives a mean electronic permittivity of 3.50 and a static one of 5.44, with the lowest vibration at 22 cm⁻¹. That relaxation, and any run in PBEsol with phonons or Berry phases, count in this record's times, but not in its values.", "The remaining notes are on the crystal's structure and ground state.", "The crystal's relaxation began in space group C2/m with 10 atoms in the primitive cell, and didn't keep that symmetry.", "Another structure of this formula, one built by analogy with a form of MoCl₄, in space group P2/c, lies 29 meV per atom below the crystal.", "A U works against bonds between atoms of Mo or W, and favours moments in their place. In this crystal, atoms of Mo or W have moments, and their polyhedra share edges or faces. Not all such neighbours really bond. But if these do, their moments, their couplings and the gap may be false, and a form with shorter bonds may be more stable.", "The gap in r²SCAN+U+rVV10 may be too narrow, but a U on Mo or W can also open a gap in a crystal that is really a metal."]}, "run_times": {"this_property": ["r²SCAN+U+rVV10 finite-difference Γ-point phonons with their ground state (20 atoms, 60 k-points, spin-polarised): 36 min on 16 vCPUs (Intel Xeon).", "r²SCAN+U+rVV10 single point with Berry-phase polarisation, 31 runs (20 atoms, 144 k-points, spin-polarised): 67 s to 4.2 min each on 16 vCPUs, summing to 80 min.", "HSE06 single point (20 atoms, 18 k-points, spin-polarised): 27 min on 16 vCPUs (Intel Xeon).", "HSE06 DFPT permittivity and Born charges with their ground state (20 atoms, 18 k-points, spin-polarised): 85 min on 32 vCPUs (Intel Xeon).", "PBEsol+U single point, 4 runs (20 atoms, spin-polarised): from 11 s (12 k-points, light settings) to 24 s (24 k-points) on 4 vCPUs (AMD EPYC), summing to 66 s.", "PBEsol+U search for the lowest filling of the orbitals, 2 runs (20 atoms, spin-polarised, light settings): 16 s (4 k-points) and 90 s (8 k-points) on 4 vCPUs (AMD EPYC).", "PBEsol+U relaxation, 3 runs (20 atoms, spin-polarised): from 11 s (18 k-points, 2 steps) to 28 s (24 k-points, 10 steps) on 16 vCPUs (AMD EPYC), summing to 62 s.", "PBEsol+U single point with band energies, 3 runs (20 atoms, 90 k-points, spin-polarised): from 20 s (bands at 15 k-points) to 37 s (bands at 103 k-points) on 16 vCPUs (AMD EPYC), summing to 91 s.", "PBEsol+U DFPT Γ-point phonons, permittivity and Born charges with their ground state (20 atoms, 60 k-points, 96-point k-mesh for the field's response in a reduced basis, spin-polarised): 2.3 h on 16 vCPUs (Intel Xeon).", "Together these used 121 vCPU-hours."]}}